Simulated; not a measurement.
{"formula": "Ca3SnS4", "space_group": "P4/mmm", "property": "electric field gradients and quadrupole couplings", "method": {"name": "r²SCAN", "program": "dft", "known_error": "In our tests on 74 crystals, 83 quadrupole couplings of various elements lay typically 10% from the measured ones, and within 25% four times in five, though small ones can be far off."}, "notes": ["The gradients are for atoms at rest. Vzz is the tensor's principal value of largest size. A coupling is the size of eQVzz/h, for the isotope's tabulated quadrupole moment Q (Stone, IAEA, INDC(NDS)-0833, 2021). A site's number counts its element's sites in the structure's order.", "Spin–orbit coupling is left out, which can move the gradients at and beside Sn. In our tests it moved some heavy elements' by next to nothing, and Bi's in Bi₂Se₃ by over half."], "structure": {"cell": {"a": 4.05, "c": 11.494}, "sites": [["Ca", "1a", 0, 0, 0], ["Ca", "2h", 0.5, 0.5, 0.2491], ["Sn", "1b", 0, 0, 0.5], ["S", "1c", 0.5, 0.5, 0], ["S", "1d", 0.5, 0.5, 0.5], ["S", "2g", 0, 0, 0.2468]], "relaxed_in": "r²SCAN", "starting_structure": "a calculated one from the Alexandria database"}, "values": {"sites": {"Ca1": {"Vzz_1e21_V_per_m2": -0.121, "asymmetry": 0.0, "isotope": "43Ca", "quadrupole_coupling_size_MHz": 0.12, "highest_NQR_line_MHz": 0.026}, "Ca2": {"Vzz_1e21_V_per_m2": 0.18, "asymmetry": 0.0, "isotope": "43Ca", "quadrupole_coupling_size_MHz": 0.177, "highest_NQR_line_MHz": 0.038}, "Sn": {"Vzz_1e21_V_per_m2": 5.8, "asymmetry": 0.0}, "S1": {"Vzz_1e21_V_per_m2": 0.123, "asymmetry": 0.0, "Vzz_axis": "along c (towards a neighbouring Ca)", "isotope": "33S", "quadrupole_coupling_size_MHz": 0.207, "highest_NQR_line_MHz": 0.104}, "S2": {"Vzz_1e21_V_per_m2": -6.36, "asymmetry": 0.0, "Vzz_axis": "along c (towards a neighbouring Ca)", "isotope": "33S", "quadrupole_coupling_size_MHz": 10.7, "highest_NQR_line_MHz": 5.33}, "S3": {"Vzz_1e21_V_per_m2": 2.71, "asymmetry": 0.0, "Vzz_axis": "along c (along its bonds to Ca and Sn)", "isotope": "33S", "quadrupole_coupling_size_MHz": 4.55, "highest_NQR_line_MHz": 2.27}}}, "ground_state": {"method": "r²SCAN", "program": "dft", "energy_above_hull_meV_per_atom": 34, "magnetic_order": "none"}, "notes_on_the_results": {"notes": ["By Löwdin's projections, S1's p orbital along the axis of Vzz holds 1.66 electrons, and the two across it 1.66 each on average; S2's p orbital along the axis of Vzz holds 1.72 electrons, and the two across it 1.51 each on average; S3's p orbital along the axis of Vzz holds 1.58 electrons, and the two across it 1.68 each on average. These counts move charge from anions to cations, so they compare only between sites with like neighbours, and to about 0.03 electron. In our tests such counts followed large changes of a gradient, but not always those of about 10%.", "The remaining notes are on the crystal's structure and ground state.", "At its size, the gap in r²SCAN is typically 20 to 40% too narrow, by our tests, and can be under half the real one."]}, "run_times": {"this_property": ["r²SCAN single point with electric field gradients (8 atoms, 196 k-points): 6 s on 4 vCPUs (AMD EPYC).", "r²SCAN single point (8 atoms, 196 k-points): 7 s on 4 vCPUs (AMD EPYC).", "Together these used 52 vCPU-seconds."]}}